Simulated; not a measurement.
{"molecule": "CrBr2", "what": "How chromium dibromide ionises, takes up an electron and breaks into ions, in the gas", "formula": "Br2Cr", "about": "Each species is calculated as one molecule in vacuum, in its lowest form found. Molecules are chosen to fill series, and some have never been made.", "series": ["The ions of MBr2, in the gas", "The ions of CrX2, in the gas", "The ions of CrOₙBr2, in the gas", "The ions of CrBrₙ, in the gas", "Ions by the loss of Br from MBr2, in the gas", "Ions by the loss of X from CrX2, in the gas", "Ions by the loss of Br from CrOₙBr2, in the gas", "Ions by the loss of Br from CrBrₙ, in the gas"], "method": {"program": "PySCF 2.15.1, with density fitting. Our own code converges most of its orbitals, by direct minimisation, moves the atoms, and does some of its sums in a faster order.", "structures": "Relaxed in ωB97X-D3(BJ) and def2-TZVP (def2-SVP on C and H past 12 atoms), with core potentials beyond Kr, and with diffuse s and p functions for an anion. Differences of its forces gave the harmonic vibrations. Hirshfeld's charges and spins rest on spherical, spin-restricted Hartree–Fock atoms in their ground configurations, with fractional fillings.", "search": "A neutral's shapes, conformers and spins were searched with the learned potential OrbMol-v2, and then with DFT. Each ion was relaxed in its likely spins, first in def2-SVP, from the neutral's structure, from forms that the potential proposed and, with up to 8 atoms, from stretched and bent ones. It's the lowest form that any start reached, even if its bonds changed. Other isomers weren't searched for, and may lie lower.", "energies": "Differences of single points on those structures, with all electrons and scalar relativity (X2C), in x2c-TZVPPall with diffuse s, p and d functions (on H, x2c-TZVPall with a diffuse s). Each electronic state is the lowest found in ωB97X-D3(BJ), and the other methods start from it. Open shells are unrestricted, and so is a singlet where that was found to lower it. The main method is ωB97M-V, whose VV10 term is added after convergence, and B2GP-PLYP is a double hybrid. Each species has the spin that is lowest in ωB97M-V, unless all three other functionals put another lower. PBE0, and r²SCAN more so, tend to spread a hole or an extra electron too widely, which makes such ions too stable. An anion counts only if it holds its electron, in ωB97M-V and at its own structure, since the energy of one that doesn't depends on the basis.", "CCSD(T)": "On BHandHLYP's determinant of the same state, in x2c-QZVPPall with diffuse s to f functions (on H, x2c-TZVPPall with diffuse s and p). The empty orbitals are cut to the natural ones with fillings over about 10⁻⁴, and MP2 adds the rest. The valence is correlated, with the outer core of groups 1 to 12 and the filled d shell of groups 13 and 14. It isn't extrapolated to a complete basis.", "shared_terms": "Every method's value includes the same spin–orbit shift, from two-component X2C with Boettger's screening, in a split-valence basis, with 30% exact and 70% non-collinear Slater exchange, whose spin part is scaled where a transition metal's spin would otherwise change. In tests that scaling itself lowered a state by up to 0.14 eV (2% of an ionisation energy), and which states had it isn't recorded. The shift can also miss much of a degenerate level's lowering, which matters most in small radicals of heavy metals. Adiabatic values and thresholds are for 0 K, with the same unscaled zero-point energies. Vertical ones have none. An affinity is positive where the anion lies below the neutral.", "neutrals_whose_search_was_refined_in_PBE0-D3(BJ)_in_dft": ["CrBr2", "CrBr"]}, "checks_against_measurements": ["On 24 measured vertical ionisation energies of transition metals' compounds (d⁰ and d¹⁰ halides and oxides, metallocenes and two carbonyls), ωB97M-V is off by a mean of 0.22 eV (2.3%), which passes the limit of 5% that was set beforehand, as do its trends. It had no case like this one, so this counts as unchecked.", "On 23 measured adiabatic ionisation energies of transition metals' compounds (small oxides, carbonyls, Cp compounds and three monofluorides), ωB97M-V is off by a mean of 0.22 eV (2.9%), which passes the limit of 5% that was set beforehand, as do its trends. It had no case like this one, so this counts as unchecked.", "On 36 measured adiabatic electron affinities of transition metals' compounds (mostly oxides and carbonyls, with only two halides), ωB97M-V is off by a mean of 0.20 eV (9.8%), which passes the limit of 12% that was set beforehand, as do its trends. It had no case like this one, so this counts as unchecked.", "On 14 measured vertical detachment energies (two thirds of them of metal halides' closed-shell anions), ωB97M-V is off by a mean of 0.13 eV (2.7%), but that is too few to judge. It gave no value for 1 more. Its mean signed error is -2.0%, and its largest is 0.22 eV. Its differences between related molecules are 17% off, and 5 of the 5 that are clearly not zero have the right sign. The other methods' mean errors are PBE0-D3(BJ) 11.1% on 14, r²SCAN-D4 15.0% on 14, B2GP-PLYP-D3(BJ) 5.4% on 14, CCSD(T) 1.2% on 14.", "On 16 measured thresholds of dissociative ionisation (of halomethanes, three hydrides and three carbonyls), ωB97M-V is off by a mean of 0.25 eV (2.1%), which passes the limit of 3% that was set beforehand, as do its trends. It had no case like this one, so this counts as unchecked.", "Vertical affinities and the other thresholds have no check of their own."], "check_of_the_search": "120 of these molecules, of up to 25 atoms, were drawn at random and calculated again from other starts, with twice the search. Of 63 main-group ones, 59 kept their ionisation energies and adiabatic affinity within 0.05 eV (about 0.5% of an ionisation energy), and in 1 a value changed by over 0.2 eV or only one search found the ion. Of 57 with a transition metal, 54 kept their ionisation energies and adiabatic affinity within 0.05 eV (about 0.5% of an ionisation energy), and in none a value changed by over 0.2 eV or only one search found the ion.", "check_in_a_second_code": "Psi4 1.11 repeated ωB97M-V's single points for 56 small molecules drawn at random, from its own first guess and with no search for the electronic state. Of 99 adiabatic ionisation energies and affinities, 88 agree within 0.02 eV (about 0.2% of an ionisation energy, or 1% of an affinity), and 9 differ by over 0.1 eV. In 8 of those Psi4's total energies are the higher, as they would be if it stopped in a higher state. The median difference is 0.3 meV. ", "doubts": ["Some of these results are doubtful; see the notes after them."], "ionisation": {"vertical_ionisation_energy": {"eV": {"ωB97M-V": 9.79, "PBE0-D3(BJ)": 9.45, "r²SCAN-D4": 9.08, "B2GP-PLYP-D3(BJ)": 9.95, "CCSD(T)": 9.59}, "agreement": "They agree on its sign, and span 0.87 eV (9% of ωB97M-V's).", "of_which_eV": {"spin–orbit": -0.02}}, "adiabatic_ionisation_energy": {"eV": {"ωB97M-V": 9.57, "PBE0-D3(BJ)": 9.35, "r²SCAN-D4": 9.01, "B2GP-PLYP-D3(BJ)": 9.26, "CCSD(T)": 9.37}, "agreement": "They agree on its sign, and span 0.56 eV (6% of ωB97M-V's).", "of_which_eV": {"zero-point": 0.01, "spin–orbit": -0.01}}, "the_ion's_relaxation_from_the_neutral's_structure_in_ωB97M-V_eV": -0.24, "the_orbital_that_is_emptied_in_ωB97M-V": {"percent_on": {"Br 4p": 55, "Cr 3d": 43}, "rms_radius_Å": 1.9, "without_that_electron_it_is_a": "quartet"}}, "attachment": {"vertical_electron_affinity": {"eV": {"ωB97M-V": 2.4, "PBE0-D3(BJ)": 2.42, "r²SCAN-D4": 2.41, "B2GP-PLYP-D3(BJ)": 2.45, "CCSD(T)": 2.4}, "agreement": "They agree on its sign, and span 0.05 eV (2% of ωB97M-V's).", "of_which_eV": {"spin–orbit": -0.02}}, "adiabatic_electron_affinity": {"eV": {"ωB97M-V": 2.75, "PBE0-D3(BJ)": 2.76, "r²SCAN-D4": 2.72, "B2GP-PLYP-D3(BJ)": 2.8, "CCSD(T)": 2.72}, "agreement": "They agree on its sign, and span 0.08 eV (3% of ωB97M-V's).", "of_which_eV": {"zero-point": 0.0, "spin–orbit": -0.02}}, "anion's_vertical_detachment_energy": {"eV": {"ωB97M-V": 2.84, "PBE0-D3(BJ)": 2.93, "r²SCAN-D4": 2.9, "B2GP-PLYP-D3(BJ)": 2.91, "CCSD(T)": 2.88}, "agreement": "They agree on its sign, and span 0.09 eV (3% of ωB97M-V's).", "of_which_eV": {"spin–orbit": -0.07}}, "the_ion's_relaxation_from_the_neutral's_structure_in_ωB97M-V_eV": -0.34, "the_extra_electron's_orbital_in_the_relaxed_anion_in_ωB97M-V": {"percent_on": {"Cr 3d": 64, "Cr 4s": 33}, "rms_radius_Å": 1.4, "without_that_electron_it_is_a": "quintet"}}, "breaking": {"a_threshold_is": "The least energy that an electron has to bring, for two parts at rest in their lowest forms. An ion can appear later than that, since no barrier or rate of breaking is calculated, and attachment happens only at the molecule's resonances, which aren't calculated either. A negative threshold means that the step gives out energy. To break a bond into neutrals or an ion pair, an electron usually has to excite the molecule first, which can take several eV more than the energy given. Only the breaks that are listed were calculated, and another, such as one within a ligand or the loss of H2 or HX, may need less.", "breaks": [{"parts": [{"species": "CrBr", "name": "chromium monobromide", "spins": {"CrBr": "sextet", "CrBr⁺": "quintet", "CrBr⁻": "septet"}, "in_ωB97M-V_eV": {"adiabatic ionisation energy": 8.16, "adiabatic electron affinity": 1.15}}, {"species": "Br", "name": "bromine atom", "spins": {"Br": "doublet", "Br⁺": "triplet", "Br⁻": "singlet"}, "in_ωB97M-V_eV": {"adiabatic ionisation energy": 11.71, "adiabatic electron affinity": 3.23}}], "thresholds": [{"bond dissociation energy at 0 K": "CrBr2 → CrBr + Br", "eV": {"ωB97M-V": 3.09, "PBE0-D3(BJ)": 3.14, "r²SCAN-D4": 3.24, "B2GP-PLYP-D3(BJ)": 3.11, "CCSD(T)": 3.28}, "agreement": "They agree on its sign, and span 0.19 eV (6% of ωB97M-V's).", "of_which_eV": {"zero-point": -0.02, "spin–orbit": -0.13}}, {"dissociative ionisation": "e⁻ + CrBr2 → CrBr⁺ + Br + 2 e⁻", "eV": {"ωB97M-V": 11.25, "PBE0-D3(BJ)": 11.42, "r²SCAN-D4": 11.51, "B2GP-PLYP-D3(BJ)": 11.34, "CCSD(T)": 11.46}, "agreement": "They agree on its sign, and span 0.26 eV (2% of ωB97M-V's).", "of_which_eV": {"zero-point": -0.02, "spin–orbit": -0.22}, "dissociation_energy_of_CrBr2⁺_into_these_in_ωB97M-V_eV": 1.67}, {"dissociative ionisation": "e⁻ + CrBr2 → CrBr + Br⁺ + 2 e⁻", "eV": {"ωB97M-V": 14.8, "PBE0-D3(BJ)": 14.89, "r²SCAN-D4": 15.06, "B2GP-PLYP-D3(BJ)": 14.78, "CCSD(T)": 14.95}, "agreement": "They agree on its sign, and span 0.28 eV (2% of ωB97M-V's).", "of_which_eV": {"zero-point": -0.02, "spin–orbit": -0.19}, "dissociation_energy_of_CrBr2⁺_into_these_in_ωB97M-V_eV": 5.23}, {"dissociative attachment": "e⁻ + CrBr2 → CrBr⁻ + Br", "eV": {"ωB97M-V": 1.94, "PBE0-D3(BJ)": 1.9, "r²SCAN-D4": 1.94, "B2GP-PLYP-D3(BJ)": 1.96, "CCSD(T)": 2.04}, "agreement": "They agree on its sign, and span 0.14 eV (7% of ωB97M-V's).", "of_which_eV": {"zero-point": -0.03, "spin–orbit": -0.13}, "dissociation_energy_of_CrBr2⁻_into_these_in_ωB97M-V_eV": 4.69}, {"dissociative attachment": "e⁻ + CrBr2 → CrBr + Br⁻", "eV": {"ωB97M-V": -0.14, "PBE0-D3(BJ)": -0.12, "r²SCAN-D4": -0.08, "B2GP-PLYP-D3(BJ)": -0.13, "CCSD(T)": 0.02}, "agreement": "They leave its sign open, as one is within 0.05 eV of zero, and span 0.16 eV (114% of ωB97M-V's).", "of_which_eV": {"zero-point": -0.02, "spin–orbit": 0.02}, "dissociation_energy_of_CrBr2⁻_into_these_in_ωB97M-V_eV": 2.61}, {"ion pair": "e⁻ + CrBr2 → CrBr⁺ + Br⁻ + e⁻", "eV": {"ωB97M-V": 8.02, "PBE0-D3(BJ)": 8.16, "r²SCAN-D4": 8.18, "B2GP-PLYP-D3(BJ)": 8.1, "CCSD(T)": 8.2}, "agreement": "They agree on its sign, and span 0.18 eV (2% of ωB97M-V's).", "of_which_eV": {"zero-point": -0.02, "spin–orbit": -0.07}}]}], "notes": ["In ωB97M-V the lowest dissociative ionisation here is e⁻ + CrBr2 → CrBr⁺ + Br + 2 e⁻, at 11.25 eV. It's the lowest in the other methods too.", "In ωB97M-V the lowest dissociative attachment here is e⁻ + CrBr2 → CrBr + Br⁻, at -0.14 eV. It's the lowest in the other methods too."]}, "structures": [{"species": "CrBr2", "spin": "quintet", "⟨S²⟩_in_ωB97M-V": 6.03, "in_ωB97X-D3(BJ)": {"parts": [{"part": "Cr", "count": 1, "Hirshfeld_charge_e": 0.53, "Hirshfeld_spin": 3.92}, {"part": "Br", "count": 2, "distances_Å": {"Cr–Br": 2.319}, "Hirshfeld_charge_e": -0.27, "Hirshfeld_spin": 0.04}], "angles_degrees": {"Br–Cr–Br": [146]}, "zero_point_energy_eV": 0.042, "harmonic_wavenumbers_cm⁻¹": "34 241 398", "atoms_Å": "Cr 0.000 0.000 0.000; Br 2.154 0.858 0.040; Br -2.154 0.245 -0.825"}}, {"species": "CrBr2⁺", "spin": "quartet", "⟨S²⟩_in_ωB97M-V": 3.98, "spins_relaxed": ["doublet", "quartet", "sextet"], "electronic_energies_of_other_low_spins_over_this_one_eV": {"sextet": {"ωB97M-V": 0.18, "PBE0-D3(BJ)": 0.3, "r²SCAN-D4": 0.7, "B2GP-PLYP-D3(BJ)": 0.51}}, "starts_relaxed": {"by the learned potential": 40, "by DFT": 15}, "in_ωB97X-D3(BJ)": {"parts": [{"part": "Cr", "count": 1, "Hirshfeld_charge_e": 0.81, "Hirshfeld_spin": 3.32}, {"part": "Br", "count": 2, "distances_Å": {"Cr–Br": 2.2}, "Hirshfeld_charge_e": 0.1, "Hirshfeld_spin": -0.16}], "angles_degrees": {"Br–Cr–Br": [122]}, "zero_point_energy_eV": 0.052, "harmonic_wavenumbers_cm⁻¹": "61 324 450", "atoms_Å": "Cr 0.000 0.000 0.000; Br 1.813 1.245 -0.064; Br -1.912 0.695 -0.837"}}, {"species": "CrBr2⁻", "spin": "sextet", "⟨S²⟩_in_ωB97M-V": 8.76, "spins_relaxed": ["doublet", "quartet", "sextet"], "starts_relaxed": {"by the learned potential": 40, "by DFT": 10}, "in_ωB97X-D3(BJ)": {"parts": [{"part": "Cr", "count": 1, "Hirshfeld_charge_e": 0.03, "Hirshfeld_spin": 4.79}, {"part": "Br", "count": 2, "distances_Å": {"Cr–Br": 2.463}, "Hirshfeld_charge_e": -0.51, "Hirshfeld_spin": 0.1}], "angles_degrees": {"Br–Cr–Br": [180]}, "zero_point_energy_eV": 0.037, "harmonic_wavenumbers_cm⁻¹": "65 65 162 306", "atoms_Å": "Cr 0.000 0.000 0.000; Br 0.409 1.924 -1.481; Br -0.425 -1.918 1.485"}}], "notes_on_the_results": {"doubts": ["In the reference determinant of B2GP-PLYP-D3(BJ), CrBr2⁺ is a mixture of spins (⟨S²⟩ is 4.09, against 3.75 for a pure quartet), which makes B2GP-PLYP-D3(BJ) less sure.", "In r²SCAN-D4, CrBr⁺ slid away from the electronic state that it started in.", "The quintet of CrBr⁻ lies too close to its septet to be sure of its spin.", "In ωB97M-V, CrBr2⁺ at the neutral's structure is a mixture of spins (⟨S²⟩ is 4.14, against 3.75 for a pure quartet), and no energy is corrected for that.", "In PBE0-D3(BJ) and r²SCAN-D4, CrBr2 at the anion's structure slid away from the electronic state that it started in."]}, "run_times": ["ωB97X-D3(BJ) relaxations of a neutral species, with its vibrations, and its single points in four functionals and with spin–orbit coupling, and its ions at that structure, its Hartree–Fock orbitals and its dipole in small fields, in PySCF, 3 runs (1 to 3 atoms): 18 to 577 s each on 4 vCPUs (AMD EPYC).", "CCSD(T) in a quadruple-zeta basis, in PySCF, 9 runs (2 to 3 atoms): 55 to 312 s each on 8 vCPUs (AMD EPYC, Intel Xeon).", "search over the ions' shapes, conformers and spins, with the learned potential OrbMol-v2 (3 atoms): 31 s on 4 vCPUs (AMD EPYC).", "ωB97X-D3(BJ) relaxations of a cation, with its vibrations, and its single points in four functionals and with spin–orbit coupling, in PySCF, 3 runs (1 to 3 atoms): 17 to 1,047 s each on 4 vCPUs (AMD EPYC).", "ωB97X-D3(BJ) relaxations of an anion, with its vibrations, and its single points in four functionals and with spin–orbit coupling, in PySCF, 3 runs (1 to 3 atoms): 22 to 876 s each on 4 vCPUs (AMD EPYC).", "CCSD(T) in a quadruple-zeta basis, in PySCF, 3 runs (1 atoms): 13 to 16 s each on 4 vCPUs (AMD EPYC)."]}